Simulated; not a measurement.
{"formula": "Li2SnS3", "space_group": "C2/c", "property": "band gap under pressure", "method": {"name": "r²SCAN, from cells of slightly less and more volume with the shape and atoms relaxed, at 0 K", "program": "dft", "known_error": "In our tests of r²SCAN on nine mostly stiff crystals without moments, the gap's dE/d ln V was on average 1.0 eV from the measured one and its dE/dP 7 meV per GPa, though a soft crystal's error per GPa can be many times that."}, "notes": ["The slopes leave out spin–orbit coupling, which can change them.", "The remaining notes are on the crystal's structure and ground state.", "The crystal lies 8 meV per atom above another structure of this formula, one built by analogy with a form of Li₂SnSe₃, in space group Cc.", "A real form can lie above another if it is made at high pressure or temperature. DFT can also misrank two forms, as r²SCAN puts rutile above anatase, and hcp Co above bcc.", "The gap in r²SCAN is typically 20 to 30% too narrow, by our tests."], "caution": "Some of these results are doubtful; see the notes after them.", "structure": {"cell": {"a": 6.42, "b": 11.128, "c": 12.447, "beta": 99.88}, "sites": [["Li", "4c", 0.25, 0.25, 0], ["Li", "4e", 0, 0.5827, 0.25], ["Li", "8f", 0.2432, 0.0852, 0.5], ["Sn", "4e", 0, 0.2501, 0.25], ["Sn", "4e", 0, 0.9165, 0.25], ["S", "8f", 0.1119, 0.0828, 0.1306], ["S", "8f", 0.1346, 0.4079, 0.1287], ["S", "8f", 0.1351, 0.2424, 0.6305]], "relaxed_in": "r²SCAN", "starting_structure": "a measured one from the Crystallography Open Database"}, "values": {"gap_slope_with_pressure_meV_per_GPa": -19.6, "gap_slope_with_log_volume_eV": 0.89, "least_direct_gap_slope_with_log_volume_eV": 0.97, "hydrostatic_bulk_modulus_GPa": 45.4}, "ground_state": {"method": "r²SCAN", "program": "dft", "energy_above_hull_meV_per_atom": 8, "band_gap_eV": 1.81, "band_gap_with_spin_orbit_eV": 1.81, "magnetic_order": "none"}, "notes_on_the_results": {"notes": ["With 2% less and more volume (steps of 0.02 in ln V), and the shape and atoms relaxed, the pressure changes by +0.95 and −0.86 GPa, which is a bulk modulus of 45.4 GPa. Each 1% of volume changes a by 0.29%, b by 0.29% and c by 0.41%, and the angles too.", "The r²SCAN gap changes by −17 meV when squeezed and by +18 meV when stretched, so dE/d ln V is 0.89 eV and dE/dP is −19.6 meV per GPa.", "The least direct gap changes by −20 meV when squeezed and by +19 meV when stretched, so its dE/d ln V is 0.97 eV and its dE/dP is −21.3 meV per GPa.", "A slope of under 1 eV in the volume is within the method's error, so even its sign is unsure."]}, "run_times": {"this_property": ["r²SCAN relaxation in a fixed cell, 7 runs (24 atoms, 105 k-points): from 12 s (1 step) to 75 s (4 steps) on 16 vCPUs (AMD EPYC), summing to 3.4 min.", "r²SCAN single point with band energies, 3 runs (24 atoms, 24 k-points, bands at 35 k-points): 10 to 12 s each on 16 vCPUs (AMD EPYC), summing to 33 s.", "Together these used 63 vCPU-minutes."]}}